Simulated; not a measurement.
{"formula": "La2Ru3Si", "space_group": "R-3m", "property": "optical response and colour of a metal", "method": {"name": "r²SCAN", "program": "dft", "known_error": "In our tests on 21 metals, its reflectance near 633 nm missed the measured one by 4 percentage points in the median, but by 19 to 28 in copper, TiN and AuAl₂, and in an earlier test by 38 in VN."}, "notes": ["The spectrum is that of independent particles, without local fields or spin–orbit coupling. The free electrons' damping isn't calculated, but taken as 0.1 eV. The transitions between bands are smeared by 0.1 eV, and their lifetimes, which would smooth peaks and dips, are left out.", "A reflectance is a flat surface's at normal incidence, and the colour is that of its mirror reflection in daylight. They and ε are means over polarisations. The film is free-standing and has that mean ε, and the sunlight is AM1.5G. The sphere is far smaller than the wavelength, and a value for a range is a mean over photon energy. The dip is the lowest clear local minimum from 390 to 750 nm, and its place is only rough.", "r²SCAN misplaces the f levels of La, so the transitions from or to them are unreliable.", "The lowest plasmon is taken as the first energy at which ε₁ rises through zero with an ε₂ under 2, or under 5 if that zero is sharp. The strongest peak of energy loss can lie far higher. Over 8 eV ε₁ often grazes zero, so the plasmon can be many eV wide, and another zero could have counted. Its energy hasn't been tested against measurement."], "values": {"unscreened_plasma_energy_of_free_electrons_eV": 3.44, "polarisation_of_plasmon_and_onset": "none, as they are those of the mean ε", "lowest_plasmon_eV": 12.24, "interband_onset_eV": null, "reflectance_percent": {"450 nm": 50, "550 nm": 56, "633 nm": 61, "650 nm": 63}, "permittivity_at_633_nm": {"ε1": -6.0, "ε2": 24}, "dip_in_reflectance": {"wavelength_nm": 440, "reflectance_percent": 50}, "interband_ε2": {"0.5 eV": 80, "0.75 eV": 61, "1 eV": 47, "1.25 eV": 39, "1.5 eV": 39, "2 eV": 23, "3 eV": 19, "5 eV": 10}, "plasmonic_quality_−ε1/ε2_at_633_nm": 0.25, "colour_CIELAB": {"L*": 80, "a*": 2, "b*": 5, "C*": 5}, "sunlight_absorbed_by_an_opaque_piece_percent": 39, "daylight_through_a_10_nm_film_percent": 21, "width_of_hyperbolic_range_eV": 0.0, "absorption_of_a_small_sphere_in_water_um2_per_um3": {"400 to 700 nm": 13, "700 to 1350 nm": 3.7}, "mean_interband_ε2_from_800_to_2500_nm": 50}, "structure": {"cell": {"a": 5.706, "c": 11.772}, "sites": [["La", "6c", 0, 0, 0.3666], ["Ru", "9d", 0.5, 0, 0.5], ["Si", "3a", 0, 0, 0]], "relaxed_in": "r²SCAN", "starting_structure": "a calculated one from the Alexandria database"}, "ground_state": {"method": "r²SCAN", "program": "dft", "energy_above_hull_meV_per_atom": 76, "magnetic_order": "none"}, "notes_on_the_results": {"notes": ["The free electrons' plasma energy is 3.44 eV (3.4 across c and 3.5 along c). The mean ε₁ first rises through zero at 0.66 eV, but with an ε₂ of 65 that is too damped to count as a plasmon. The lowest zero that is sharp, or has little loss, is the plasmon at 12.24 eV.", "The mean ε₂ of the transitions between bands is already over 1 at 0.3 eV, the lowest energy that is looked at, so no onset is given. A clear window, in which it stays under 1 just above the plasmon, is looked for only where the plasmon lies under 5 eV.", "At 633 nm, depending on the polarisation, it reflects 59% across c and 66% along c, a contrast of 7 points.", "The absorption of a small sphere of it in water has no strong, clear peak between 0.5 and 5 eV, but rises to 55 μm² per μm³ by 5 eV. The sphere's plasmon needs ε₁ near −3.5 and a small ε₂.", "From 0.77 eV to 1.59 eV, ε₁ is negative for one polarisation and positive for another, and that is the widest of several such stretches. But to count as hyperbolic it has to be larger in size than ε₂ in both, and no such range is 0.05 eV wide. Within that stretch it comes nearest at 1.08 eV, where ε is −7.7 + 41i across c and 13 + 46i along c."]}, "run_times": {"this_property": ["r²SCAN single point with independent-particle optics (6 atoms, 676 k-points, 338-point k-mesh for the optics, 112 bands, k·p interpolation between the k-points): 80 s on 4 vCPUs (AMD EPYC)."]}}